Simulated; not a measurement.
{"formula": "NbMo4Ir5", "space_group": "P4/mmm", "property": "Bader charges", "method": {"name": "r²SCAN, with Bader's analysis of the density", "program": "our DFT code", "known_error": "In our tests on over 100 crystals, our DFT code's and VASP's mean charges of an element differed by 0.01 e in the median, and by about 0.3 e at most, in perchlorates, where our DFT code's match a calculation with all the electrons."}, "notes": ["Sites are numbered by element in the order of the structure's list, and are given only where an element's atoms differ by 0.05 e or more.", "A Bader charge is not an oxidation state: in a salt it's usually smaller, and in an alloy it also counts how the atoms share the space.", "Our own script averages the atoms' charges, and gives any maximum of the density on a bond between two like atoms of a non-metal or metalloid to those atoms.", "Electrons between the atoms, as in an electride, count as an atom's unless the density has a maximum there.", "The values leave out spin–orbit coupling."], "values": {"mean_charges_e": {"Nb": 1.14, "Mo": 0.87, "Ir": -0.93}, "charges_of_unlike_sites_e": {"Ir1": -0.87, "Ir2": -1.02, "Ir3": -0.86}, "mean_basin_volumes_Å3": {"Nb": 12.7, "Mo": 12.6, "Ir": 17.3}}, "structure": {"cell": {"a": 2.769, "c": 19.509}, "sites": [["Nb", "1a", 0, 0, 0], ["Mo", "2g", 0, 0, 0.2011], ["Mo", "2g", 0, 0, 0.4005], ["Ir", "1d", 0.5, 0.5, 0.5], ["Ir", "2h", 0.5, 0.5, 0.1051], ["Ir", "2h", 0.5, 0.5, 0.3021]], "relaxed_in": "r²SCAN", "starting_structure": "a calculated one from the Alexandria database"}, "ground_state": {"method": "r²SCAN", "program": "our DFT code", "energy_above_hull_meV_per_atom": 41, "magnetic_order": "none"}, "run_times": {"this_property": ["Our DFT code, r²SCAN single point with Bader charges (10 atoms, 676 k-points): 28 s on 4 vCPUs (AMD EPYC)."]}}